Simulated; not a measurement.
{"subject": "A step of wet etching: the Ga–P bond of Ga(OH)₂(H₂O)–PH₂, attacked in water by water, with 6 further water molecules", "context": "The cluster is a free molecule that stands for one site of GaP, with no lattice to hold it. A metal starts with at most four neighbours here, fewer than it has in many solids, and so may react far more easily than its film. Its levels include its uptake of water, which is taken to be fast, so they aren't like for like with a nonmetal's. It can take up only the case's own few waters, which it shares with any second metal, so it may still have too few. The etchant is met in rinses and every aqueous bath. Clusters and etchants are crossed systematically, so this needn't be a workable etch, and one step's rate isn't a film's etch rate.", "cluster_smiles": "[OH][Ga:1]([OH])(<-[OH2])[PH2:2]", "etchant_smiles": "[OH2:3]", "numbered_atoms": "1 is the centre, 2 leaves it, and 3 or an atom like it attacks. Protons on N, O, S and halogens are free to move, so the names are of the starting forms.", "total_charge": 0, "method": {"search": "A learned potential (OrbMol-v2), with a correction for the solvent that we fitted to DFT, searched at random for the complexes, intermediates and saddles, with protons passing directly or by way of the other molecules. It kept only paths on which the named etchant breaks the named bond, though a water may bind the centre too, and which leave the cluster's other bonds whole. So an attack by another of the molecules, on another bond or on a capping group may be faster. Most of that search ran on a quicker network that we taught to copy the potential, which then refined the lowest. A second search tried more of the waters on each metal, and other ways of sharing them and their protons, at the minima and saddles of the likelier paths, and a third did so again at those that then seemed to decide the barrier. DFT converged those that seemed clearly lower, and ωB97M-V chose among them. B3LYP-D4 binds each of a metal's ligands about 10 kJ/mol more weakly than ωB97M-V. That, and its liking for H₃O⁺, were then allowed for in choosing those forms, the paths and the side wells. All structures are closed shells, so no path by way of radicals, or of the solid's own electrons and holes, was searched.", "structures_and_vibrations": "B3LYP-D4 in PySCF, in a C-PCM continuum of water with SMD's radii (but at least 2 Å for metals), then converged the lowest candidates, followed each saddle downhill to both its ends by relaxations in short steps, and gave the vibrations, by differences of its forces. Its basis is def2-SVP on H to F, and def2-TZVP on heavier atoms without the main groups' f functions, with diffuse functions on N, chalcogens and halogens. Every structure, vibration and energy here is from DFT or beyond. ", "energies": "Final energies are single points by PySCF, in the def2-TZVPD basis with density fitting, in SMD's continuum of water at 25 °C, with SMD18's radii for Br and I and at least 2 Å for each metal. Elements past Kr have def2's scalar-relativistic core potentials, and there is no other relativity, no spin–orbit coupling and no counterpoise correction. The second continuum is C-PCM, with 1.2 times the van der Waals radii (1.32 Å for H, and at least 2.4 Å for metals) and no surface tensions. The values in a vacuum are on the same structures. There most ions with two or more negative charges don't bind their last electrons, which only the basis holds in. CCSD(T) is a composite estimate of its basis limit in a vacuum, with ωB97M-V's solvation energy added: Hartree–Fock in quadruple zeta, MP2's correlation extrapolated from triple and quadruple zeta (both by PySCF), and Psi4's DLPNO-CCSD(T) less its local MP2 in triple zeta, with its normal cut-offs, but for a tight one on pairs and looser ones on triples. The bases are jun-cc-pV(n+d)Z for H, B to F and Al to Cl, cc-pwCVnZ for the d block, and aug-cc-pwCVnZ less its highest diffuse shell for the heavier p block, with core potentials from Cu on. The d block's outer cores and the heavier p block's d shells are correlated, and other cores are frozen. On 14 small reactions of ours, the local approximation was 0.014 eV (0.6% of their mean size) from canonical CCSD(T) on average, and at most 0.04 eV (3%), and bound every complex a little too weakly.", "charges_and_bond_orders": "Charges, Wiberg's bond orders (both in intrinsic atomic orbitals) and frontier levels are ωB97M-V's in SMD. Atoms are numbered by their lines in that point's own structure, and angles are in degrees.", "free_energies": "A free energy adds to each method's energy the zero-point and thermal terms of a rigid rotor and harmonic oscillator, with Grimme's free-rotor entropy for soft modes, at 1 mol/L. Each state is the lowest arrangement that was found for it, with no symmetry number or entropy of conformers, so values are for one bond. Changes of conformer and of hydrogen bonds, the moves of protons away from an intermediate's centre or within the reactants' and products' complexes, and a metal's uptake of water are all taken to be fast.", "barriers_and_rates": "The barrier is the largest rise in free energy along the path, from the separate reactants, their complex, or any intermediate that is reached before that rise's top. B3LYP-D4, with estimated thermal terms, judges which minima off the path are so reached. But where such a minimum seemed deep enough to raise the barrier, and its way in lay within about 30 kJ/mol of that top, ωB97M-V at 25 °C settles it for all methods. Every method's barrier is along the path that is lowest by ωB97M-V, which needn't be its own lowest. Rates are Eyring's, with no tunnelling or recrossing. The continuum is that of pure water at 25 °C at every temperature, which is a rough stand-in for a hot or concentrated bath, and its own entropy is counted in the energy. Bringing molecules together costs a gas's entropy here, so a barrier from the separate reactants probably grows too fast with temperature, by roughly 15 kJ/mol in 100 K, and these rates give no reliable activation energy."}, "known_errors": "These calculations missed their check against measurements, in every method. On 31 measured rates of molecules in water, ωB97M-V's barriers are 13 kJ/mol (17%) off on average, which is over a hundredfold in rate. It orders 49 of 53 clearly different pairs of molecules' rates rightly, but its differences are about as far off as the measured ones are large. Against 19 etch rates of Si, Ge and their compounds, each taken as one site's barrier, it's 27 kJ/mol (30%) off, and orders only 16 of 21 clear pairs rightly, so it doesn't predict selectivities. Its 22 activation energies are 30 kJ/mol (51%) too low on average. No molecule tested an oxidation, fluoride's attack on Si, or any bond of Si or Ge but Si–O, and nothing tested HfO₂, ZrO₂, a low-k film or any III–V compound but AlN. For metals, ωB97M-V's barriers are 15 kJ/mol (29%) too low on average for eight exchanges on dissolved Al and Ga. Against nine etch rates of metals' oxides they are 44 (54%) too low, and order only 8 of 14 clear pairs rightly. In our own tests, three new searches in place of the one, with an earlier and less thorough way of following them up, moved 102 barriers by 4 kJ/mol (6%) on average, 13 of them by over 10, and by at most 26. Converging and vibrating the structures again in a triple-zeta basis on every atom moved 21 smaller cases' barriers by 1.2 kJ/mol (1.4%) on average, and by at most 4. The forces leave out the grid's response. Adding it, on a finer grid, moved 34 structures' free energies by 0.3 kJ/mol on average (0.4% of a typical barrier), and by at most 3.", "separate_reactants": {"about": "The zero of every level is the cluster alone at 1 mol/L, and the etchant together with its waters at 7.9 mol/L, which is pure water's 55.3 shared among such clusters, each in the continuum. Its metal has taken up no more water there, so the other levels include any that it then binds.", "cluster": {"centre": "Ga2", "centre's_charge": 1.12, "centre's_neighbours": [{"atoms": "Ga2–P5", "group": "PH₂, which leaves", "length_ang": 2.334, "bond_order": 0.93, "charge": -0.23}, {"atoms": "Ga2–O1", "group": "OH", "length_ang": 1.851, "bond_order": 0.69, "charge": -0.94, "hydrogen_bonds_accepted": 0, "angle_from_the_leaving_atom": 122}, {"atoms": "Ga2–O3", "group": "OH", "length_ang": 1.849, "bond_order": 0.69, "charge": -0.94, "hydrogen_bonds_accepted": 0, "angle_from_the_leaving_atom": 123}, {"atoms": "Ga2–O4", "group": "OH₂", "length_ang": 2.085, "bond_order": 0.33, "charge": -0.68, "hydrogen_bonds_accepted": 0, "angle_from_the_leaving_atom": 106}], "highest_filled_eV": -9.185, "lowest_empty_eV": 0.52}, "etchant_with_its_waters": {"molecules": "7 H₂O", "highest_filled_eV": -11.264}}, "mechanism": "hydrolysis, in which the metal's uptake of water isn't counted as a step of its own", "lowest_path_found": [{"point": "the reactants' complex", "molecules": "GaH₆PO₃ + 7 H₂O", "free_energy_at_25_C_kJ_per_mol": {"ωB97M-V": -9.2, "PBE0-D3(BJ)": -21.3, "r²SCAN-D4": -23.2, "LC-ωPBE-D3(BJ)": -9.9, "ωB97M-V in C-PCM": -22.3}, "energy_without_thermal_terms_by_ωB97M-V_kJ_per_mol": -77.7, "centre": "Ga2", "centre's_charge": 1.11, "centre's_neighbours": [{"atoms": "Ga2–P5", "group": "PH₂, which leaves", "length_ang": 2.337, "bond_order": 0.94, "charge": -0.23}, {"atoms": "Ga2–O1", "group": "OH", "length_ang": 1.873, "bond_order": 0.63, "charge": -0.88, "hydrogen_bonds_accepted": 1, "angle_from_the_leaving_atom": 122}, {"atoms": "Ga2–O3", "group": "OH₂", "length_ang": 1.955, "bond_order": 0.46, "charge": -0.72, "hydrogen_bonds_accepted": 0, "angle_from_the_leaving_atom": 110}, {"atoms": "Ga2–O6", "group": "OH", "length_ang": 1.888, "bond_order": 0.58, "charge": -0.85, "hydrogen_bonds_accepted": 2, "angle_from_the_leaving_atom": 114}]}, {"point": "saddle 1", "what": "Between the two ends of its descents, H24 moves from O8 to P5 and H26 moves from O9 to O8.", "unstable_mode_per_cm": "1116i", "that_mode_mostly_changes": ["O8–H24", "P5–H24"], "free_energy_at_25_C_kJ_per_mol": {"ωB97M-V": 58.5, "PBE0-D3(BJ)": 33.7, "r²SCAN-D4": 28.2, "LC-ωPBE-D3(BJ)": 41.3, "ωB97M-V in C-PCM": 47.6}, "energy_without_thermal_terms_by_ωB97M-V_kJ_per_mol": 5.4, "centre": "Ga2", "centre's_charge": 1.18, "centre's_neighbours": [{"atoms": "Ga2–P5", "group": "PH₃, which leaves", "length_ang": 2.374, "bond_order": 0.75, "charge": 0.02}, {"atoms": "Ga2–O1", "group": "OH", "length_ang": 1.874, "bond_order": 0.6, "charge": -0.85, "hydrogen_bonds_accepted": 2, "angle_from_the_leaving_atom": 109}, {"atoms": "Ga2–O3", "group": "OH", "length_ang": 1.855, "bond_order": 0.69, "charge": -0.94, "hydrogen_bonds_accepted": 0, "angle_from_the_leaving_atom": 117}, {"atoms": "Ga2–O4", "group": "OH", "length_ang": 1.881, "bond_order": 0.59, "charge": -0.85, "hydrogen_bonds_accepted": 2, "angle_from_the_leaving_atom": 107}], "other_changing_bonds": [{"atoms": "P5–H24", "length_ang": 1.636, "bond_order": 0.61}, {"atoms": "O8–H24", "length_ang": 1.32, "bond_order": 0.33}]}, {"point": "intermediate 1", "what": "an intermediate with the bond whole, and no new group other than water on the metal", "molecules": "GaH₈PO₄ + 6 H₂O", "free_energy_at_25_C_kJ_per_mol": {"ωB97M-V": -2.8, "PBE0-D3(BJ)": -3.0, "r²SCAN-D4": -14.8, "LC-ωPBE-D3(BJ)": -8.6, "ωB97M-V in C-PCM": -9.7}, "energy_without_thermal_terms_by_ωB97M-V_kJ_per_mol": -60.2, "centre": "Ga2", "centre's_charge": 1.22, "centre's_neighbours": [{"atoms": "Ga2–P5", "group": "PH₃, which leaves", "length_ang": 2.731, "bond_order": 0.4, "charge": 0.21}, {"atoms": "Ga2–O3", "group": "OH", "length_ang": 1.867, "bond_order": 0.63, "charge": -0.89, "hydrogen_bonds_accepted": 1, "angle_from_the_leaving_atom": 85}, {"atoms": "Ga2–O6", "group": "OH", "length_ang": 1.863, "bond_order": 0.65, "charge": -0.88, "hydrogen_bonds_accepted": 1, "angle_from_the_leaving_atom": 93}, {"atoms": "Ga2–O9", "group": "OH₂", "length_ang": 2.04, "bond_order": 0.38, "charge": -0.72, "hydrogen_bonds_accepted": 0, "angle_from_the_leaving_atom": 175}, {"atoms": "Ga2–O11", "group": "OH", "length_ang": 1.883, "bond_order": 0.58, "charge": -0.84, "hydrogen_bonds_accepted": 2, "angle_from_the_leaving_atom": 83}]}, {"point": "saddle 2", "what": "Between the two ends of its descents, Ga2–P5 breaks.", "unstable_mode_per_cm": "45i", "that_mode_mostly_changes": ["Ga2–P5"], "free_energy_at_25_C_kJ_per_mol": {"ωB97M-V": -4.9, "PBE0-D3(BJ)": -3.1, "r²SCAN-D4": -14.1, "LC-ωPBE-D3(BJ)": -8.0, "ωB97M-V in C-PCM": -11.8}, "energy_without_thermal_terms_by_ωB97M-V_kJ_per_mol": -61.5, "note": "By ωB97M-V, with the thermal terms, it lies under a neighbouring minimum, and so is no barrier from that side.", "centre": "Ga2", "centre's_charge": 1.27, "centre's_neighbours": [{"atoms": "Ga2–P5", "group": "PH₃, which leaves", "length_ang": 3.01, "bond_order": 0.26, "charge": 0.15}, {"atoms": "Ga2–O3", "group": "OH", "length_ang": 1.854, "bond_order": 0.65, "charge": -0.89, "hydrogen_bonds_accepted": 1, "angle_from_the_leaving_atom": 82}, {"atoms": "Ga2–O6", "group": "OH", "length_ang": 1.852, "bond_order": 0.66, "charge": -0.88, "hydrogen_bonds_accepted": 1, "angle_from_the_leaving_atom": 88}, {"atoms": "Ga2–O9", "group": "OH₂", "length_ang": 1.996, "bond_order": 0.41, "charge": -0.72, "hydrogen_bonds_accepted": 0, "angle_from_the_leaving_atom": 175}, {"atoms": "Ga2–O11", "group": "OH", "length_ang": 1.871, "bond_order": 0.6, "charge": -0.84, "hydrogen_bonds_accepted": 2, "angle_from_the_leaving_atom": 78}]}, {"point": "the products' complex", "molecules": "GaH₅O₄ + H₃P + 6 H₂O", "free_energy_at_25_C_kJ_per_mol": {"ωB97M-V": -14.7, "PBE0-D3(BJ)": -18.2, "r²SCAN-D4": -25.5, "LC-ωPBE-D3(BJ)": -19.4, "ωB97M-V in C-PCM": -20.5}, "energy_without_thermal_terms_by_ωB97M-V_kJ_per_mol": -68.4, "centre": "Ga2", "centre's_charge": 1.39, "centre's_neighbours": [{"atoms": "Ga2–P5", "group": "PH₃, which leaves", "length_ang": 5.341, "bond_order": 0, "charge": 0.05}, {"atoms": "Ga2–O1", "group": "OH", "length_ang": 1.846, "bond_order": 0.67, "charge": -0.89, "hydrogen_bonds_accepted": 1}, {"atoms": "Ga2–O3", "group": "OH", "length_ang": 1.862, "bond_order": 0.61, "charge": -0.85, "hydrogen_bonds_accepted": 2}, {"atoms": "Ga2–O4", "group": "OH", "length_ang": 1.847, "bond_order": 0.67, "charge": -0.88, "hydrogen_bonds_accepted": 1}, {"atoms": "Ga2–O9", "group": "OH₂", "length_ang": 1.921, "bond_order": 0.48, "charge": -0.73, "hydrogen_bonds_accepted": 0}]}], "barrier": {"at_25_C_kJ_per_mol": {"ωB97M-V": 67.7, "PBE0-D3(BJ)": 55.0, "r²SCAN-D4": 51.4, "LC-ωPBE-D3(BJ)": 51.2, "ωB97M-V in C-PCM": 69.8}, "range_over_the_methods_kJ_per_mol": 18.6, "that_range_as_percent_of_ωB97M-V's_barrier": 27, "by_ωB97M-V_it_runs": "from the reactants' complex to saddle 1", "its_parts_by_ωB97M-V_kJ_per_mol": {"energy_in_a_vacuum": 89.6, "the_continuum": -6.5, "zero_point_energy": -15.7, "thermal_enthalpy": -0.3, "minus_T_times_entropy": 0.6}, "the_same_rise_by_the_structures'_B3LYP-D4_kJ_per_mol": 56.9}, "rates": [{"celsius": 25, "barrier_by_ωB97M-V_kJ_per_mol": 67.7, "log10_of_the_rate_per_second_in_pure_water": {"ωB97M-V": 0.9, "PBE0-D3(BJ)": 3.2, "r²SCAN-D4": 3.8, "LC-ωPBE-D3(BJ)": 3.8, "ωB97M-V in C-PCM": 0.6}}, {"celsius": 80, "barrier_by_ωB97M-V_kJ_per_mol": 70.0, "log10_of_the_rate_per_second_in_pure_water": {"ωB97M-V": 2.5, "PBE0-D3(BJ)": 4.7, "r²SCAN-D4": 5.2, "LC-ωPBE-D3(BJ)": 5.1, "ωB97M-V in C-PCM": 2.5}}, {"celsius": 160, "barrier_by_ωB97M-V_kJ_per_mol": 86.9, "log10_of_the_rate_per_second_in_pure_water": {"ωB97M-V": 2.5, "PBE0-D3(BJ)": 5.5, "r²SCAN-D4": 6.1, "LC-ωPBE-D3(BJ)": 4.5, "ωB97M-V in C-PCM": 3.8}}], "net_reaction": {"about": "That bond's reaction with the neutral reagent, between separate molecules in the continuum with no explicit water, each at 1 mol/L but for water, which is pure. Against eight measured equilibria, ωB97M-V's net reactions are 28 kJ/mol (109%) too favourable for the four in which HF replaces a borate's OH, and 6 (47%) off on average for the rest.", "smiles": "O + [OH][Ga]([OH])(<-[OH2])[PH2] >> P + [OH][Ga]([OH])([OH])<-[OH2]", "free_energy_at_25_C_kJ_per_mol": {"ωB97M-V": -19.5, "PBE0-D3(BJ)": -9.1, "r²SCAN-D4": -17.5, "LC-ωPBE-D3(BJ)": -17.4, "CCSD(T)": -17.9, "ωB97M-V in C-PCM": -21.0}, "energy_without_thermal_terms_by_ωB97M-V_kJ_per_mol": -0.2}, "starts_in_the_search": 10955, "series": ["Ga(OH)₂(H₂O) bound to an element of group V, in which what changes is the group that leaves", "M(OH)₂(H₂O)–PH₂, in which what changes is the element M", "Ga(OH)₂(H₂O)–PH₂ with each etchant"], "structures_ang": {"the separate cluster": ["O -1.151 -0.376 1.801", "Ga -0.416 0.372 0.276", "O -0.012 2.095 0.812", "O 1.518 -0.405 0.326", "P -1.247 -0.120 -1.848", "H -1.547 -1.241 1.620", "H 0.282 2.644 0.070", "H 1.588 -1.322 0.006", "H 1.930 -0.399 1.209", "H -0.044 0.250 -2.509", "H -0.902 -1.498 -1.764"], "the reactants' complex": ["O 0.025 1.060 2.599", "Ga -1.317 0.934 1.299", "O -0.287 1.687 -0.183", "O -0.801 0.966 -2.631", "P -3.342 2.078 1.518", "O -1.498 -0.869 0.768", "O 0.819 -2.409 -1.949", "O 0.852 -2.273 0.806", "O 1.817 0.050 -2.726", "O -1.831 -1.441 -1.825", "O 2.334 1.297 -0.234", "O 2.275 -0.181 2.000", "H -0.331 0.993 3.497", "H -0.564 1.436 -1.128", "H -1.277 0.116 -2.478", "H 0.131 0.686 -2.809", "H -2.857 2.998 2.488", "H -3.858 1.168 2.483", "H -0.013 -1.791 0.836", "H -2.174 -1.317 1.299", "H 0.710 1.578 -0.153", "H -0.133 -2.191 -2.046", "H 0.946 -2.397 -0.968", "H 1.478 -1.647 1.228", "H 2.095 0.467 -1.883", "H 1.538 -0.863 -2.467", "H -2.694 -1.845 -1.997", "H -1.797 -1.247 -0.846", "H 2.487 0.764 0.591", "H 2.892 2.086 -0.155", "H 2.922 -0.174 2.720", "H 1.451 0.278 2.346"], "saddle 1": ["O 0.415 0.281 2.025", "Ga -0.305 -1.392 1.581", "O -1.000 -2.122 3.138", "O -1.644 -0.978 0.326", "P 1.352 -2.666 0.455", "O 0.053 2.769 -0.882", "O 1.016 -0.808 -3.306", "O 2.811 -0.838 -1.335", "O 2.160 1.253 0.162", "O -0.963 0.398 -1.940", "O -1.132 2.464 1.514", "O -3.409 0.960 0.960", "H -0.568 1.688 1.766", "H -1.071 -3.086 3.078", "H -2.098 -1.781 0.026", "H -1.181 -0.106 -1.115", "H 0.721 -3.744 -0.195", "H 2.142 -3.341 1.405", "H -0.431 2.782 -0.010", "H -0.021 3.662 -1.251", "H 0.265 -0.351 -2.833", "H 1.216 -0.249 -4.072", "H 2.206 -0.806 -2.134", "H 2.234 -1.746 -0.570", "H 1.560 1.869 -0.312", "H 2.602 -0.001 -0.814", "H 1.579 0.871 0.870", "H -0.630 1.268 -1.627", "H -2.008 2.055 1.327", "H 0.796 0.281 2.915", "H -3.856 1.208 0.137", "H -2.810 0.205 0.711"], "intermediate 1": ["O -2.919 -0.784 -1.735", "Ga 0.345 0.533 -0.760", "O -0.737 0.768 -2.263", "O -1.149 -2.845 -1.528", "P -0.754 2.885 0.089", "O 2.077 1.219 -0.720", "O 3.180 0.248 1.562", "O 0.860 0.829 3.026", "O 1.022 -1.302 -1.337", "O 2.644 -2.221 0.570", "O -0.416 -0.117 0.835", "O -3.115 0.015 0.944", "H -2.184 -0.166 -1.985", "H -0.343 0.327 -3.031", "H -1.864 -2.159 -1.618", "H 2.097 2.187 -0.735", "H -0.498 3.371 1.389", "H -0.516 4.074 -0.635", "H 0.629 0.247 3.765", "H 1.646 -1.704 -0.664", "H 2.849 0.671 0.727", "H -3.124 -0.527 -0.807", "H 2.458 0.429 2.205", "H -1.212 -3.389 -2.328", "H 0.255 -1.937 -1.438", "H -2.120 0.029 0.952", "H 3.470 -2.614 0.252", "H 2.908 -1.360 0.996", "H -0.278 -1.075 0.901", "H 0.332 0.488 2.254", "H -2.165 2.933 0.116", "H -3.378 0.946 1.002"], "saddle 2": ["O -3.083 -0.969 -1.355", "Ga 0.278 0.373 -0.856", "O -1.042 0.665 -2.124", "O -1.292 -2.998 -1.153", "P -0.690 3.043 0.141", "O 1.954 1.135 -1.058", "O 1.240 0.979 2.820", "O 3.348 0.271 1.117", "O 0.854 -1.466 -1.377", "O 2.720 -2.243 0.325", "O -0.336 -0.043 0.862", "O -3.019 0.167 1.211", "H -2.399 -0.353 -1.724", "H -0.725 0.437 -3.011", "H -2.017 -2.319 -1.227", "H 1.913 2.103 -1.081", "H -0.296 3.625 1.370", "H -0.641 4.231 -0.628", "H 2.919 0.656 0.310", "H 1.576 -1.822 -0.773", "H 1.088 0.438 3.609", "H -3.214 -0.624 -0.442", "H 2.713 0.496 1.834", "H -1.448 -3.624 -1.876", "H 0.082 -2.108 -1.325", "H -2.030 0.167 1.118", "H 3.025 -1.361 0.673", "H 3.506 -2.650 -0.070", "H -0.237 -0.997 1.014", "H 0.610 0.625 2.139", "H -2.085 3.066 0.386", "H -3.273 1.100 1.149"], "the products' complex": ["O 0.629 -2.591 1.669", "Ga 0.023 -1.848 0.092", "O -1.451 -0.771 0.463", "O -0.186 -2.977 -1.354", "P 0.506 3.467 0.314", "O 0.477 0.635 -2.603", "O 1.202 -0.455 3.296", "O -1.197 0.798 2.674", "O 1.385 -0.662 -0.563", "O -0.098 -1.781 -3.774", "O 2.465 0.826 1.267", "O -1.940 1.127 -1.409", "H 1.338 -3.235 1.524", "H -2.258 -1.297 0.574", "H -0.899 -3.620 -1.227", "H 0.258 -0.166 -3.142", "H 0.355 3.559 -1.093", "H -0.880 3.352 0.592", "H -0.395 0.928 -2.240", "H 1.084 -0.092 -1.356", "H 0.340 0.018 3.214", "H 1.052 -1.288 2.783", "H -1.332 0.232 1.870", "H -1.942 0.589 3.257", "H 1.824 -0.062 0.132", "H -2.038 1.975 -0.952", "H -0.978 -1.818 -4.177", "H -0.188 -2.262 -2.907", "H 2.005 1.681 1.154", "H 2.057 0.417 2.078", "H 0.575 4.866 0.536", "H -1.794 0.457 -0.690"]}, "run_times": ["search by a learned potential (OrbMol-v2) plus a model of solvation (32 atoms): 1,152 s on 32 vCPUs (Intel Xeon).", "convergence of saddles, with the descents to their ends, by B3LYP-D4 in C-PCM water, in PySCF, 3 runs (32 atoms): 663 to 1,113 s each on 16 vCPUs (AMD EPYC, Intel Xeon).", "relaxation of the lowest candidates by B3LYP-D4 in C-PCM water, in PySCF, 4 runs (32 atoms): 402 to 888 s each on 16 vCPUs (AMD EPYC, Intel Xeon).", "search by a learned potential (OrbMol-v2) plus a model of solvation, 5 runs (11 to 32 atoms): 83 to 937 s each on 16 vCPUs (AMD EPYC, Intel Xeon).", "vibrations by B3LYP-D4 in C-PCM water, in PySCF, 5 runs (32 atoms): 738 to 1,148 s each on 32 vCPUs (AMD EPYC, Intel Xeon).", "def2-TZVPD single points in PySCF, in four functionals in SMD water, and in ωB97M-V also in C-PCM and a vacuum, 7 runs (32 atoms): 731 to 832 s each on 8 vCPUs (AMD EPYC, Intel Xeon).", "relaxation of the lowest candidates by B3LYP-D4 in C-PCM water, in PySCF, 5 runs (3 to 21 atoms): 14 to 242 s each on 4 vCPUs (AMD EPYC).", "vibrations by B3LYP-D4 in C-PCM water, in PySCF, 4 runs (3 to 11 atoms): 7 to 197 s each on 4 vCPUs (AMD EPYC).", "vibrations by B3LYP-D4 in C-PCM water, in PySCF (21 atoms): 243 s on 16 vCPUs (AMD EPYC).", "search by a learned potential (OrbMol-v2) plus a model of solvation, 3 runs (3 to 10 atoms): 10 to 220 s each on 4 vCPUs (AMD EPYC).", "def2-TZVPD single points in PySCF, in four functionals in SMD water, and in ωB97M-V also in C-PCM and a vacuum, 5 runs (3 to 21 atoms): 18 to 243 s each on 4 vCPUs (AMD EPYC, Intel Xeon)."]}